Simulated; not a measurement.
{"formula": "CaPdIn3", "space_group": "Pnma", "property": "electric field gradients and quadrupole couplings", "method": {"name": "r²SCAN", "program": "our DFT code", "known_error": "In our tests on 74 crystals, 83 quadrupole couplings of various elements lay typically 10% from the measured ones, and within 25% four times in five, though small ones can be far off."}, "notes": ["The gradients are for atoms at rest. Vzz is the tensor's principal value of largest size. A coupling is the size of eQVzz/h, for the isotope's tabulated quadrupole moment Q (Stone, IAEA, INDC(NDS)-0833, 2021). A site's number counts its element's sites in the structure's order.", "Spin–orbit coupling is left out, which can move the gradients at and beside In. In our tests it moved some heavy elements' by next to nothing, and Bi's in Bi₂Se₃ by over half.", "The gradient at Pd is what is left of large parts that cancel. In our repeats of gradients over 0.3 × 10²¹ V/m² that passed our other checks, our DFT code's and VASP's sizes differed by over a quarter at 3 of 36 sites of Pd and 12 of 55 of Pt."], "caution": "Some of these results are doubtful; see the notes after them.", "structure": {"cell": {"a": 9.027, "b": 4.415, "c": 11.875}, "sites": [["Ca", "4c", 0.1948, 0.25, 0.0015], ["Pd", "4c", 0.1205, 0.25, 0.3597], ["In", "4c", 0.0564, 0.25, 0.5874], ["In", "4c", 0.3492, 0.25, 0.7115], ["In", "4c", 0.4076, 0.25, 0.3024]], "relaxed_in": "r²SCAN", "starting_structure": "a calculated one from the Alexandria database"}, "values": {"sites": {"Ca": {"Vzz_1e21_V_per_m2": 1.68, "asymmetry": 0.45, "isotope": "43Ca", "quadrupole_coupling_size_MHz": 1.66, "highest_NQR_line_MHz": 0.349}, "Pd": {"Vzz_1e21_V_per_m2": 0.87, "asymmetry": 0.28, "isotope": "105Pd", "quadrupole_coupling_size_MHz": 13.8, "highest_NQR_line_MHz": 4.09}, "In1": {"Vzz_1e21_V_per_m2": -5.86, "asymmetry": 0.9, "Vzz_axis": "towards a neighbouring In", "isotope": "115In", "quadrupole_coupling_size_MHz": 109, "highest_NQR_line_MHz": 17.0}, "In2": {"Vzz_1e21_V_per_m2": 6.35, "asymmetry": 0.86, "Vzz_axis": "at 87° to its shortest bond (to Pd)", "isotope": "115In", "quadrupole_coupling_size_MHz": 119, "highest_NQR_line_MHz": 18.5}, "In3": {"Vzz_1e21_V_per_m2": -18.8, "asymmetry": 0.08, "Vzz_axis": "towards a neighbouring Pd", "isotope": "115In", "quadrupole_coupling_size_MHz": 350, "highest_NQR_line_MHz": 58.3}}}, "ground_state": {"method": "r²SCAN", "program": "our DFT code", "energy_above_hull_meV_per_atom": 37, "magnetic_order": "none"}, "notes_on_the_results": {"notes": ["By Löwdin's projections, In1's p orbital along the axis of Vzz holds 0.78 electrons, and the two across it 0.70 each on average; In2's p orbital along the axis of Vzz holds 0.68 electrons, and the two across it 0.76 each on average; In3's p orbital along the axis of Vzz holds 0.84 electrons, and the two across it 0.63 each on average. These counts move charge from anions to cations, so they compare only between sites with like neighbours, and to about 0.03 electron. In our tests such counts followed large changes of a gradient, but not always those of about 10%.", "At Ca and Pd, a coarser mesh of k-points may change the gradient by up to a quarter, or by 0.04 × 10²¹ V/m² where it is small.", "Where the asymmetry is near 1, Vzz's sign and axis say little."]}, "run_times": {"this_property": ["Our DFT code, r²SCAN single point with electric field gradients, 2 runs (20 atoms): 25 s (192 k-points) and 65 s (400 k-points) on 16 vCPUs (Intel Xeon).", "Our DFT code, r²SCAN single point (20 atoms, 192 k-points): 30 s on 16 vCPUs (Intel Xeon).", "Together these used 32 vCPU-minutes."]}}